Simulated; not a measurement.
{"formula": "Hf2CoIrAs2", "space_group": "Pm", "property": "relaxed structure and formation energy", "method": {"name": "r²SCAN", "program": "dft", "known_error": "On compounds other than oxides and halides in our tests, it missed measured formation enthalpies by 0.06 eV per atom and volumes by 1.6% on average. Its competing phases and elements may have used any of our builds. Put on one zero, their energies agreed within 0.13 meV per atom in nine of ten, but about one magnetic run in fifty ended in another state."}, "notes": ["A learned potential took the relaxation's first steps, and DFT finished it. No distortion of lower symmetry was looked for, except any that an order of spins or orbitals brings, so the crystal may be unstable against one.", "The values with spin–orbit coupling rest on a further run, with no atom moved. All the others leave it out.", "The hull is built from a list of measured and predicted phases of these elements, in the same method. Most of those were relaxed by a learned potential and then loosely by DFT, which in a few left the potential's cell as it was.", "In our tests the cohesive energies of 22 transition metals missed by 0.4 eV per atom on average, and a compound carries its elements' errors in proportion.", "A label such as Hf1 counts that element's sites, in the structure's order.", "Our list of phases has no other structure of this formula, so none was compared.", "r²SCAN puts the magnetic metals Cr, Fe and Co too low in energy beside many of their compounds, so one that has been made can seem unstable, most of all where that element is among its competing phases. In our tests, the formation energies of CoSb, Co₂P, Zr₂Co, HfCo₂, FeGe, FeSi and Cr₃Si lay about 0.1 to 0.2 eV per atom above measured ones, but those of Pt's alloys with Cr or Fe (CrPt₃, FePt, FePt₃ and Fe₃Pt) lay about as far below."], "caution": "Some of these results are doubtful; see the notes after them.", "values": {"formation_energy_eV_per_atom": -0.883, "energy_above_hull_meV_per_atom": 26, "cohesive_energy_eV_per_atom": 5.94, "band_gap_eV": 0.69, "gap_is_direct": true, "least_direct_gap_eV": 0.69, "density_g_per_cm3": 12.0, "volume_Å3_per_atom": 17.48, "magnetic_order": "none", "formation_energy_with_spin_orbit_eV_per_atom": -0.88, "band_gap_with_spin_orbit_eV": 0.6, "least_direct_gap_with_spin_orbit_eV": 0.6, "dimensions_of_bonding": 3, "is_polar": true, "nearest_neighbours_Å": {"Co–As": 2.47, "Hf–Co": 2.49, "Ir–As": 2.59}, "neighbours": {"Hf1": "4 Co (1 at 2.51 and 3 at 2.55 Å) and 6 As (1 at 2.88 and 5 at 2.91 Å)", "Hf2, Hf5 and Hf8": "2 Co at 2.51 to 2.53 Å, 2 Ir at 2.62 to 2.66 Å and 6 As at 2.83 to 3.17 Å", "Hf3, Hf4 and Hf6": "1 Co at 2.49 to 2.51 Å, 3 Ir at 2.60 to 2.65 Å and 6 As at 2.90 to 3.13 Å", "Hf7": "3 Co (2 at 2.54 and 1 at 2.55 Å), 1 Ir at 2.61 Å and 6 As at 2.87 to 3.04 Å", "Co1, Co2, Co3 and Co4": "4 Hf at 2.49 to 2.55 Å and 4 As at 2.47 to 2.57 Å [CoAs₄ tetrahedron]", "Ir1, Ir2, Ir3 and Ir4": "4 As at 2.59 to 2.66 Å and 4 Hf at 2.60 to 2.66 Å [IrAs₄ tetrahedron]", "As1": "1 Co at 2.53 Å, 3 Ir (2 at 2.60 and 1 at 2.62 Å) and 6 Hf at 2.90 to 3.10 Å", "As2 and As8": "3 Co at 2.54 to 2.57 Å, 1 Ir at 2.65 to 2.66 Å and 6 Hf at 2.87 to 2.98 Å", "As3, As4 and As6": "2 Co at 2.47 to 2.54 Å, 2 Ir at 2.60 to 2.62 Å and 6 Hf at 2.83 to 3.17 Å", "As5": "3 Co (1 at 2.47 and 2 at 2.54 Å), 1 Ir at 2.62 Å and 6 Hf at 2.85 to 3.04 Å", "As7": "4 Ir (3 at 2.59 and 1 at 2.62 Å) and 6 Hf (2 at 3.01, 2 at 3.05 and 2 at 3.07 Å)"}, "lowest_mixture_of_other_formulas": [{"formula": "HfCoAs", "space_group": "F-43m", "share_of_atoms": 0.5, "formation_energy_eV_per_atom": -0.818, "structure_is_from": "Alexandria"}, {"formula": "HfIrAs", "space_group": "F-43m", "share_of_atoms": 0.5, "formation_energy_eV_per_atom": -1.0, "structure_is_by_analogy": true}], "energy_above_that_mixture_meV_per_atom": 26}, "structure": {"cell": {"a": 7.292, "b": 4.192, "c": 13.926, "beta": 99.71}, "sites": [["Hf", "1a", 0, 0, 0], ["Hf", "1a", 0.2391, 0, 0.7502], ["Hf", "1a", 0.4879, 0, 0.5032], ["Hf", "1a", 0.7456, 0, 0.2417], ["Hf", "1b", 0.0082, 0.5, 0.5055], ["Hf", "1b", 0.2441, 0.5, 0.2411], ["Hf", "1b", 0.5025, 0.5, 0.0054], ["Hf", "1b", 0.7632, 0.5, 0.7581], ["Co", "1a", 0.1844, 0, 0.5662], ["Co", "1a", 0.6881, 0, 0.0602], ["Co", "1a", 0.9401, 0, 0.8173], ["Co", "1b", 0.1851, 0.5, 0.0591], ["Ir", "1a", 0.4334, 0, 0.3102], ["Ir", "1b", 0.4379, 0.5, 0.8155], ["Ir", "1b", 0.6874, 0.5, 0.567], ["Ir", "1b", 0.9355, 0.5, 0.3119], ["As", "1a", 0.1236, 0, 0.3817], ["As", "1a", 0.3703, 0, 0.1172], ["As", "1a", 0.6363, 0, 0.8803], ["As", "1a", 0.8835, 0, 0.6319], ["As", "1b", 0.1197, 0.5, 0.8795], ["As", "1b", 0.3646, 0.5, 0.626], ["As", "1b", 0.6229, 0.5, 0.3765], ["As", "1b", 0.873, 0.5, 0.1177]], "relaxed_in": "r²SCAN", "before_relaxation": {"source": "a calculated one from the Open Quantum Materials Database", "space_group": "Pm", "cell": {"a": 7.334, "b": 4.216, "c": 14.011, "beta": 99.72}, "sites": [["Hf", "1a", 0, 0, 0], ["Hf", "1a", 0.2397, 0, 0.7503], ["Hf", "1a", 0.4898, 0, 0.5032], ["Hf", "1a", 0.747, 0, 0.2417], ["Hf", "1b", 0.0096, 0.5, 0.5054], ["Hf", "1b", 0.2455, 0.5, 0.2412], ["Hf", "1b", 0.5024, 0.5, 0.0052], ["Hf", "1b", 0.7631, 0.5, 0.758], ["Co", "1a", 0.186, 0, 0.5661], ["Co", "1a", 0.6882, 0, 0.0602], ["Co", "1a", 0.94, 0, 0.8172], ["Co", "1b", 0.1853, 0.5, 0.0592], ["Ir", "1a", 0.435, 0, 0.3102], ["Ir", "1b", 0.4379, 0.5, 0.8155], ["Ir", "1b", 0.6888, 0.5, 0.567], ["Ir", "1b", 0.937, 0.5, 0.3118], ["As", "1a", 0.1254, 0, 0.3817], ["As", "1a", 0.3707, 0, 0.1172], ["As", "1a", 0.6363, 0, 0.8803], ["As", "1a", 0.8847, 0, 0.6319], ["As", "1b", 0.1195, 0.5, 0.8794], ["As", "1b", 0.3658, 0.5, 0.6259], ["As", "1b", 0.6247, 0.5, 0.3765], ["As", "1b", 0.8733, 0.5, 0.1177]]}}, "notes_on_the_results": {"notes": ["With a gap as narrow as this crystal's, r²SCAN can put the wrong valley lowest, as it does in Ge.", "Through its 6 As, each Hf shares faces with 1 to 4 Co and 0 to 3 Ir, edges with 12 Hf, and corners with 6 Hf (Hf–As–Hf 177 to 180°), 2 to 8 Co and 4 to 10 Ir. Through its 4 As, each Co shares faces with 4 Hf, and corners with 12 Hf, 3 to 8 Co (Co–As–Co 110 to 112°) and 4 to 9 Ir. Through its 4 As, each Ir shares faces with 4 Hf, and corners with 12 Hf, 4 to 9 Co and 3 to 8 Ir (Ir–As–Ir 106 to 111°).", "The formation energy is relative to hcp Hf, ferromagnetic fcc Co (lower in r²SCAN than its usual form), fcc Ir and black As (not its usual form).", "No moments survive from a start with parallel spins.", "The band gap is direct, at Γ.", "At its size, the gap in r²SCAN is typically 20 to 40% too narrow, by our tests, and can be under half the real one."]}, "run_times": {"relaxation_and_ground_state": ["The learned potential PET-OMat, first guess at the structure, which DFT may not use (24 atoms): 10 s on 4 vCPUs (Intel Xeon).", "r²SCAN single point, 2 runs (24 atoms): 68 s (36 k-points) and 2.6 min (24 k-points, spin-polarised) on 4 vCPUs (Intel Xeon).", "r²SCAN single point, 2 runs (24 atoms): 49 s (96 k-points) and 70 s (100 k-points) on 16 vCPUs (Intel Xeon).", "r²SCAN relaxation (24 atoms, 60 k-points, 4 steps): 20 s on 16 vCPUs (AMD EPYC).", "r²SCAN single point with band energies, 2 runs (24 atoms, 60 k-points): 13 s (bands at 5 k-points) and 49 s (bands at 110 k-points) on 16 vCPUs (AMD EPYC).", "r²SCAN+SOC single point with band energies (24 atoms, 36 k-points, bands at 11 k-points): 97 s on 16 vCPUs (Intel Xeon).", "Together these used 95 vCPU-minutes."]}}